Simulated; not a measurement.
{"formula": "La3RhPd2Sn3", "space_group": "P-62m", "property": "barrier to an atom's migration", "of": {"atom": "La", "mechanism": "vacancy", "path": "the easiest that leads in all three directions"}, "method": {"name": "r²SCAN in a supercell, on paths from nudged elastic bands in the learned potential PET-MAD", "program": "The DFT code, with UPET 0.3.1 and ASE 3.30 for the paths", "known_error": ""}, "notes": ["The barrier is the least energy, above the lowest form of one isolated vacancy, at which the hops that were found join into one network in three directions. The energy to make the vacancy, its binding to other defects, and zero-point motion are left out.", "The supercell has 54 atoms and repeats every 11.4 Å, with the crystal's lattice held. The vacancy is neutral, since the crystal is a metal.", "The potential's own figures and the size corrections come from structures that the learned potential PET-MAD relaxed and DFT didn't. The potential was trained on r²SCAN.", "Each energy has its own size correction, for the strain between the defect and its periodic copies, which the potential finds in a cell of 324 atoms.", "The search follows a limited number of forms and hops, and can miss a lower path.", "Fixed settings of the search for hops, unless a run says otherwise: BFGS relaxes the defect's forms to 0.015 eV/Å or for 150 steps, whichever comes first. Each hop is first relaxed halfway along, in up to 5 of the roomiest ways past the atoms in between. Only hops that may bear on a barrier, and a few more, get a band, by one of those ways. Another way gets one only if its middle lies below that band's top, so a lower way can be missed. A band starts with 5 to 9 images between its ends, and has springs of 1 eV/Å² and the improved tangent. FIRE moves it to 0.3 eV/Å or for 25 steps, and then, with its top image climbing and looser limits for the others, to 0.04 eV/Å or for 80 steps. A band that passes a resting place is split there. A top image that hasn't settled is then moved on its own, by BFGS. A hop is given up if its ends relax to other places, if over 0.12 eV/Å is left on its top image, or if an atom jumps over 2.2 Å between images. In a larger cell BFGS relaxes each form and saddle to 0.01 eV/Å or for 110 steps, with a saddle kept from moving along its unstable mode, or along its band if none is found. It counts as lost there if its fastest atom's distance to one of its 4 nearest neighbours changes by over 0.3 Å. Any band still running 120 minutes into the search is stopped, and so is any relaxation at 180 minutes.", "Fixed settings of the denser bands in PET-MAD: up to 12 hops that still have no saddle, and may decide the easiest path or the barrier that was asked for, get such bands from two starts, and keep the lower. Those have 7 to 35 images between their ends, whatever number the run has set, and springs of 5 eV/Å². FIRE moves them whole for up to 250 steps, and only then do their top images climb, by BFGS. They are given up 220 minutes into the search, and in this potential the search's other two limits on time are 180 minutes longer than usual.", "Fixed settings of DFT's correction of a hop: it takes up to 10 quasi-Newton steps, which start from the potential's force constants and move no atom over 0.2 Å. They end once the next is predicted to change the energy by under 0.02 eV, or 0.06 after the last that is allowed, and that change is added. A saddle whose first forces reach 0.15 eV/Å (rms) is also tested by a step off it, if any step is left.", "The values leave out spin–orbit coupling."], "caution": "Some of these results are doubtful; see the notes after them.", "values": {"barrier_in_all_three_directions_eV": 2.92, "hops_calculated_in_DFT": [{"between": "two La sites", "length_Å": 4.19, "direction": "along c", "saddle_above_the_lowest_form_eV": 2.92}], "neighbours_of_the_moving_atom": {"at_the_limiting_saddle": "2 Pd at 2.77 Å and 3 Sn at 3.02 to 3.18 Å", "nearest_other_atom_there": "Rh at 3.60 Å", "nearest_Pd_there_had_they_not_moved": "2.41 Å", "nearest_Pd_when_it_is_on_its_lattice_site": "4 at 3.12 Å"}, "size_correction_in_the_barrier_eV": 0.01, "by_the_learned_potential_alone": {"barrier_in_all_three_directions_eV": 2.59, "energies_along_the_limiting_hop_without_size_correction_eV": [0.0, 0.39, 1.36, 2.23, 2.58, 2.28, 1.41, 0.41, 0.0], "limiting_hop_bows_by_Å": 0.2}}, "structure": {"cell": {"a": 7.663, "c": 4.194}, "sites": [["La", "3f", 0.413, 0, 0], ["Rh", "1a", 0, 0, 0], ["Pd", "2d", "1/3", "2/3", 0.5], ["Sn", "3g", 0.7567, 0, 0.5]], "relaxed_in": "r²SCAN", "starting_structure": "a calculated one from the Open Quantum Materials Database"}, "ground_state": {"method": "r²SCAN", "program": "dft", "energy_above_hull_meV_per_atom": 0, "magnetic_order": "none"}, "notes_on_the_results": {"notes": ["The path also needs 1 other kind of hop, with a lower saddle, which this calculation left to the potential. Only hops between La's own sites were tried, though in an alloy a path through another element's may be lower.", "On the potential's vacancy and saddle, r²SCAN found forces of 0.08 eV/Å (rms). Relaxing them in r²SCAN moved atoms by up to 0.06 Å. That took 1 step for the vacancy and 1 step for the saddle.", "Of 4 candidate hops, the potential has a finished band for 2. The search dropped 1 of the 4 beforehand, for lying over about 5 eV halfway or for sliding to another resting place. With no correction for the cell's size, it has the limiting hop's top at 2.58 eV. The lowest hop that this calculation left to the potential is one of 4.00 Å along ⟨2 −1 0⟩, with its top at 1.81 eV. Those with no finished band include one of 5.48 Å along ⟨1 −1 0⟩, whose roughly relaxed middle lies at 4.42 eV.", "The easiest path, which crosses the crystal in the ab plane, takes 1.84 eV, by a calculation that rests partly on structures which only the potential relaxed.", "In the supercell the potential has 1.81 eV for the saddle that limits its own easiest path, and on the same structures, with no atom moved, a second potential, PET-OMat, has 1.90 eV."]}, "run_times": {"this_property": ["The learned potential PET-MAD, relaxations and nudged elastic bands for a vacancy's hops, then single points of the smaller cell in PET-OMat (53 atoms, at least 2 paths, minima and saddles relaxed again with 323 atoms): 2.5 min on 16 vCPUs (AMD EPYC).", "The learned potential PET-MAD, finite-difference Hessian to precondition DFT's steps, 2 runs (53 atoms): 33 to 49 s each on 4 vCPUs.", "r²SCAN single point, 4 runs (53 atoms, 50 k-points): 1.7 to 3.3 min each on 16 vCPUs, summing to 9.6 min.", "Together these used 3.3 vCPU-hours."]}}